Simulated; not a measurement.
{"formula": "Sc6Pt5", "space_group": "Immm", "property": "Bader charges", "method": {"name": "r²SCAN, with Bader's analysis of the density", "program": "our DFT code", "known_error": "In our tests on over 100 crystals, our DFT code's and VASP's mean charges of an element differed by 0.01 e in the median, and by about 0.3 e at most, in perchlorates, where our DFT code's match a calculation with all the electrons."}, "notes": ["Sites are numbered by element in the order of the structure's list, and are given only where an element's atoms differ by 0.05 e or more.", "A Bader charge is not an oxidation state: in a salt it's usually smaller, and in an alloy it also counts how the atoms share the space.", "Our own script averages the atoms' charges, and gives any maximum of the density on a bond between two like atoms of a non-metal or metalloid to those atoms.", "Electrons between the atoms, as in an electride, count as an atom's unless the density has a maximum there.", "The values leave out spin–orbit coupling."], "structure": {"cell": {"a": 4.541, "b": 6.686, "c": 13.652}, "sites": [["Sc", "4g", 0, 0.2563, 0], ["Sc", "8l", 0, 0.2461, 0.3366], ["Pt", "2b", 0, 0.5, 0.5], ["Pt", "4i", 0, 0, 0.1681], ["Pt", "4j", 0.5, 0, 0.3306]], "relaxed_in": "r²SCAN", "starting_structure": "a calculated one from the Alexandria database"}, "values": {"mean_charges_e": {"Sc": 1.63, "Pt": -1.96}, "charges_of_unlike_sites_e": {"Pt1": -2.28, "Pt2": -1.66, "Pt3": -2.09}, "mean_basin_volumes_Å3": {"Sc": 10.9, "Pt": 28.3}}, "ground_state": {"method": "r²SCAN", "program": "our DFT code", "energy_above_hull_meV_per_atom": 26, "magnetic_order": "none"}, "run_times": {"this_property": ["Our DFT code, r²SCAN single point with Bader charges (11 atoms, 432 k-points): 35 s on 4 vCPUs (AMD EPYC)."]}}